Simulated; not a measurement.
{"formula": "InGa2CrS6", "space_group": "C2/c", "property": "refractive index and optical absorption", "method": {"name": "r²SCAN by independent particles, moved to HSE06's gap, without excitons, local fields, phonons or spin–orbit coupling", "program": "dft", "known_error": "We have no test on magnets, and in our tests on 54 other crystals with direct gaps over 1.2 eV, it missed the refractive index measured below the gap by 3% on average."}, "notes": ["In a magnet one shift for all transitions is crude, and those within an ion's own shell, which colour many such crystals, are missing.", "Spin–orbit coupling, which is left out, may change the gap and this spectrum.", "HSE06 can open a false gap in a magnetic chalcogenide, pnictide or intermetallic compound of V, Cr, Fe, Co or Ni that is really a metal, or make a real gap far too wide: in one of our tests three times the measured one.", "The onsets share the error of HSE06's gap. In our tests on 44 magnetic insulators of 3d metals, HSE06 missed the measured gap, mostly an edge of absorption, by 0.7 eV on average, and was usually too wide.", "The remaining notes are on the crystal's structure and ground state.", "r²SCAN can choose the wrong magnetic order, or give one to a crystal that really has none."], "caution": "Some of these results are doubtful; see the notes after them.", "values": {"refractive_index_at_long_wavelengths": 2.62, "electronic_permittivity": 6.88, "refractive_index_at_589_nm": 2.89, "refractive_index_at_589_nm_by_polarisation": {"at 29° from a": 2.86, "at 40° from c": 2.9, "at 11° from b": 2.92}, "birefringence_at_long_wavelengths": 0.043, "birefringence_at_589_nm": 0.061, "abbe_number": null, "onset_of_direct_absorption_at_1_per_μm_eV": 2.29, "onset_above_band_gap_eV": 0.23, "onset_of_direct_absorption_at_10_per_μm_eV": 2.89, "direct_absorption_at_589_nm_per_μm": 0.096, "efficiency_of_an_ideal_solar_cell_0.5_μm_thick_by_direct_absorption_percent": 15.6}, "structure": {"cell": {"a": 11.912, "b": 10.943, "c": 6.369, "beta": 101.62}, "sites": [["In", "4e", 0, 0.2309, 0.25], ["Ga", "8f", 0.191, 0.0947, 0.8001], ["Cr", "4e", 0, 0.5887, 0.25], ["S", "8f", 0.1086, 0.4201, 0.1161], ["S", "8f", 0.1262, 0.2677, 0.6232], ["S", "8f", 0.132, 0.0765, 0.1128]], "relaxed_in": "r²SCAN", "starting_structure": "a calculated one from the Alexandria database"}, "ground_state": {"method": "r²SCAN", "program": "dft", "energy_above_hull_meV_per_atom": 48, "magnetic_order": "antiferromagnetic"}, "notes_on_the_results": {"notes": ["Every transition is moved up by 0.72 eV, which makes the least direct gap 2.08 eV, as in HSE06. The band gap in HSE06 is 2.06 eV, and without phonons nothing is absorbed between the two.", "The transition across r²SCAN's least direct gap is weak: its Kane energy 2|p|²/m is 0.01 eV, as a mean over polarisations. The first transition at that point whose mean Kane energy is 1 eV or more lies 1.61 eV higher.", "Some polarisation reaches 1 per μm at 2.23 eV, and at 2.36 eV all of them do, a spread of 0.13 eV. The first polarisation lies at 37° from b and the last nearly perpendicular to the ab plane, 59° apart.", "Up to 9 eV, the mean ε₂, smoothed by 0.1 eV, has a peak of 7.6 at 5.4 eV.", "Light of 589 nm lies above the direct gap, so the index there is the real part of a complex one, which we haven't tested and which can change fast with the wavelength. The mean index rises by 0.2654 from 656 to 486 nm, for an Abbe number of 7.1, which doesn't count, since the crystal absorbs at or near those wavelengths.", "Sunlight (AM1.5G) offers 13.3 mA/cm² above the band gap of 2.06 eV, of which a film 500 nm thick on a mirror, with no reflection at its front, absorbs 9.7. With only the radiative loss of a perfect absorber with that gap, a film's efficiency would be 15.6%.", "The remaining notes are on the crystal's structure and ground state.", "Without a U, the gap in r²SCAN of a compound with moments on an open d shell can be several times too narrow."]}, "run_times": {"this_property": ["HSE06 single point with band energies (40 atoms, 12 k-points, bands at 11 k-points, spin-polarised): 2.3 min on 32 vCPUs (AMD EPYC).", "r²SCAN single point with independent-particle optics (40 atoms, 48 k-points, 353 bands, k·p interpolation between the k-points, spin-polarised): 4.3 min on 16 vCPUs (AMD EPYC).", "r²SCAN single point with independent-particle optics (40 atoms, 48 k-points, 1 k-point for the optics, 76 empty bands, spin-polarised): 2.5 min on 16 vCPUs (AMD EPYC).", "Together these used 3.1 vCPU-hours."]}}